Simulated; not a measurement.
{"formula": "CoSb2O6", "space_group": "P-31m", "property": "effective masses", "method": {"name": "r²SCAN+U without spin–orbit coupling or phonons, as the bare bands' conductivity masses, averaged over each edge's carriers at 300 K", "program": "The DFT code and BoltzTraP2 26.3.1"}, "notes": ["A carrier's mass is the harmonic mean over directions.", "The distance to the next band is the least at one k-point, among the states within 0.1 eV of the edge.", "The moments are held in their order, which a real crystal may have lost at 300 K. Another order, even of nearly the same energy, can halve or double a heavy mass.", "These masses can depend strongly on the U, and with the same U two codes differed by a quarter in one of our tests. Real carriers in such a crystal may hop as small polarons, which are left out.", "The remaining notes are on the crystal's structure and ground state.", "In our tests on oxides, the gap in r²SCAN with a U missed measured ones by 0.5 eV on average, and was about as often too wide as too narrow.", "r²SCAN+U can choose the wrong magnetic order, or give one to a crystal that really has none."], "caution": "Some of these results are doubtful; see the notes after them.", "structure": {"cell": {"a": 5.193, "c": 4.481}, "sites": [["Co", "1a", 0, 0, 0], ["Sb", "2d", "1/3", "2/3", 0.5], ["O", "6k", 0.3516, 0, 0.263]], "relaxed_in": "r²SCAN+U (U = 2.3 eV on Co)", "starting_structure": "a calculated one from the Open Quantum Materials Database"}, "values": {"electron_mass_mₑ": 0.31, "electron_masses_by_direction_mₑ": {"in the ab plane": 0.29, "along c": 0.35}, "electron_density_of_states_mass_mₑ": 0.3, "effective_density_of_conduction_states_at_300_K_per_cm3": 4.2e+18, "distance_to_the_next_conduction_band_of_its_spin_eV": 1.47, "hole_mass_mₑ": 8.4, "hole_masses_by_direction_mₑ": {"in the ab plane": 6.2, "along c": 26}, "hole_density_of_states_mass_mₑ": 12, "effective_density_of_valence_states_at_300_K_per_cm3": 1.1e+21, "distance_to_the_next_valence_band_of_its_spin_eV": 0.0}, "ground_state": {"method": "r²SCAN+U", "program": "dft", "energy_above_hull_meV_per_atom": 82, "magnetic_order": "antiferromagnetic"}, "notes_on_the_results": {"notes": ["The magnetic cell is twice as large as the crystal's primitive cell. That folds the bands, so the next band can be the same one, brought from another wavevector.", "The remaining notes are on the crystal's structure and ground state.", "The crystal lies 82 meV per atom above another structure of this formula, a measured one (COD 1530639) in space group P4_2/mnm."], "on_the_method": {"known_error": "We have no test on magnets or on bands as narrow as its holes', whose masses depend strongly on the functional and the U, and whose real carriers often hop as small polarons."}}, "run_times": {"this_property": ["r²SCAN+U single point with band energies, 6 runs (18 atoms, 245 k-points, spin-polarised): from 9 s (bands at 3 k-points) to 46 s (bands at 320 k-points) on 16 vCPUs, summing to 2.5 min.", "BoltzTraP2, band interpolation and Boltzmann transport (18 atoms, 10 bands, 166 irreducible k-points): 38 s on 4 vCPUs (AMD EPYC).", "Together these used 42 vCPU-minutes."]}}